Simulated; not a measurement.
{"title": "Surface group's replacement, on hydroxylated rutile SnO₂(110), with 4.7 terminal OH and 4.7 bridging OH per nm²: AcOH replaces a surface OH with OAc, releasing H₂O", "sort": "surface group's replacement", "process": "Steps of this sort occur in a surface's treatment before or during atomic layer deposition. These molecules and this surface are one of many combinations that were calculated for comparison, and need not be a working process.", "equation": "OH* + AcOH → OAc* + H₂O", "notation": "A star marks what is bound to the surface.", "surface": "hydroxylated rutile SnO₂(110), with 4.7 terminal OH and 4.7 bridging OH per nm²", "molecules": ["AcOH, acetic acid", "H₂O, water"], "series": [{"series": "on several surfaces: AcOH replaces a surface OH with OAc, releasing H₂O", "what_changes": "the surface", "here": "hydroxylated rutile SnO₂(110), with 4.7 terminal OH and 4.7 bridging OH per nm²"}, {"series": "on hydroxylated rutile SnO₂(110), with 4.7 terminal OH and 4.7 bridging OH per nm²: HY replaces a surface OH with Y, releasing H₂O", "what_changes": "the molecule HY", "here": "AcOH"}], "method": {"slab": "The slab was cut from the bulk crystal, with 4 trilayers, of which the lowest 2 are held. Water was split on it, at places that were sought with the learned potential PET-MAD and ranked in r²SCAN+rVV10. Its back has the same ending, which is held too. The cell has r²SCAN+rVV10's own lattice constants. Binding on this face changes with the number of layers. On the bare slab, split water is bound about 0.1 eV (6%) more weakly than with five or six. For this record DFT relaxed all but the 90 held atoms of the slab's 180 (Sn₄₈H₂₄O₁₀₈), in a periodic cell of 11.71 by 11.71 Å at 70° (1.29 nm²) that is 32.5 Å high.", "dft": "Plane-wave PAW DFT in our DFT code, with a cutoff of 540 eV (around which the plane waves fade out), the Γ point alone, Gaussian smearing of 0.01 eV and a dipole correction. Each gas is one molecule in a box, at the same cutoff. Structures were converged on r²SCAN+rVV10's own forces, to 0.03 eV/Å unless a doubt says otherwise, by our optimiser, in which a learned potential only chooses the next point. Each energy is then a single point with a search for lower electronic states, magnetic ones included. The values in HSE06-D3(BJ), rev-vdW-DF2, RPBE and ωB97M-V are such single points on r²SCAN+rVV10's structures, and not those methods' own minima or saddles. RPBE has no dispersion term, so can put a state that dispersion binds, as it does a large adsorbed molecule, far too high.", "search": "Paths were searched with the potential PET-MAD (PET-MAD-S 1.6, learned from r²SCAN without spin), with D3(BJ) added. From 2 choices of reacting atoms it relaxed 222 poses with the bonds half made, tried to climb from 32 of them to saddles, and drove the bonds from 20 other starts, and found 36 paths, repeats included. The choices were of these sorts: in place of an OH bonded to one Sn, with the molecule's hydrogen going straight to the OH; in place of an OH bonded to one Sn, with the acid's other oxygen binding. A second learned potential made 148 further searches for saddles and relaxed 200 poses of the adsorbed gas. 4 of the lowest paths were then tried in DFT. The record gives one that runs downhill from the gas if there is one, and otherwise the lowest, preferring those without side reactions. Each saddle has a negative curvature in DFT, and was followed down on both sides. A lower path, or another reaction altogether, may exist. Any barrier between the gas and the path's start wasn't searched for in DFT.", "zero_point_terms": "They are harmonic, from the vibrations of 16 atoms at and around the reacting bonds, with all the others held. Each is for r²SCAN+rVV10's own states, and needn't suit a method whose value is between others.", "warnings": "The optimiser's points go through the program's interface for dynamics, which can warn of a trajectory's energy whenever the search jumps to an unrelated structure. A real change of electronic state at a given structure shows against its single point, and is then listed as a doubt."}, "known_errors": ["This sort of step hasn't been checked against measurements. Where 17 of our saddles' energies from the gas were set against experiments, mostly for small molecules on silicon and metals, r²SCAN+rVV10 was off by 0.38 eV on average (70% of their mean size), and too low in 16. On the same structures the error was 0.30 eV (55%) in rev-vdW-DF2, 0.28 eV (51%) in RPBE.", "In 97 random steps of this kind, searched with one potential, a second search with twice the tries found a path more than 0.1 eV lower, or one with no barrier, in 16, where barriers averaged 0.9 eV. Three slower ones hadn't ended, and neither search can find a mechanism that wasn't among its routes.", "On our structures, mostly of non-metals, VASP's single points repeated 133 of r²SCAN+rVV10's barriers to 0.008 eV on average (1% of their mean size), and 159 reaction energies to 0.012 eV (1%). A finer k-mesh moved such values by under 0.01 eV on average (under 1%), and by 0.17 eV at most.", "Energies are electronic ones, extrapolated to no smearing, with no zero-point, thermal or entropy terms and no spin–orbit coupling. They hold for this slab and coverage, and the slab's size wasn't varied for this case."], "reacting_bonds": {"site_and_mechanism": "in place of an OH bonded to one Sn, with the acid's other oxygen binding", "bonds_to_form": ["H188–O174", "Sn144–O183"], "bonds_to_break": ["O184–H188"], "bonds_free_to_break_or_stay": ["Sn144–O174"]}, "outcome": "One saddle was found on the path.", "values": [{"quantity": "barrier", "definition": "The energy of the saddle less that of the adsorbed complex. The path itself starts 0.10 eV above the latter, and no barrier between those two was calculated.", "eV": {"r²SCAN+rVV10": 0.94, "HSE06-D3(BJ)": 1.07, "rev-vdW-DF2": 0.99, "RPBE": 1.4, "ωB97M-V": 1.06}, "agreement": "The slab's 4 methods with dispersion span 0.13 eV, or 14% of r²SCAN+rVV10's value.", "zero_point_term_to_add_eV": {"r²SCAN+rVV10": -0.08}}, {"quantity": "saddle's energy from the gas", "definition": "The energy of the saddle less that of the reactants apart. It's negative where the saddle lies below the gas's level.", "eV": {"r²SCAN+rVV10": 0.19, "HSE06-D3(BJ)": 0.31, "rev-vdW-DF2": 0.3, "RPBE": 1.3, "ωB97M-V": 0.35}, "agreement": "The slab's 4 methods with dispersion agree on the sign, and span 0.16 eV, or 84% of r²SCAN+rVV10's value. RPBE, without dispersion, has the same sign as r²SCAN+rVV10.", "zero_point_term_to_add_eV": {"r²SCAN+rVV10": -0.03}}, {"quantity": "reverse barrier", "definition": "The energy of the saddle less that of the path's end.", "eV": {"r²SCAN+rVV10": 0.67, "HSE06-D3(BJ)": 0.8, "rev-vdW-DF2": 0.63, "RPBE": 0.91, "ωB97M-V": 0.79}, "agreement": "The slab's 4 methods with dispersion span 0.17 eV, or 25% of r²SCAN+rVV10's value.", "zero_point_term_to_add_eV": {"r²SCAN+rVV10": -0.07}}, {"quantity": "adsorption energy", "definition": "The energy of the adsorbed complex less that of the reactants apart. It's negative where the gas binds, before it reacts. Only places near the reacting sites were searched.", "eV": {"r²SCAN+rVV10": -0.75, "HSE06-D3(BJ)": -0.76, "rev-vdW-DF2": -0.68, "RPBE": -0.1, "ωB97M-V": -0.71}, "agreement": "The slab's 4 methods with dispersion agree on the sign, and span 0.08 eV, or 11% of r²SCAN+rVV10's value. RPBE, without dispersion, has the same sign as r²SCAN+rVV10.", "zero_point_term_to_add_eV": {"r²SCAN+rVV10": 0.05}}, {"quantity": "reaction energy", "definition": "The energy of the products apart less that of the reactants apart. It's negative where the step releases energy. The surface after was relaxed from this path's end, and may not be in its lowest form.", "eV": {"r²SCAN+rVV10": -0.25, "HSE06-D3(BJ)": -0.32, "rev-vdW-DF2": -0.16, "RPBE": 0.13, "ωB97M-V": -0.28}, "agreement": "The slab's 4 methods with dispersion agree on the sign, and span 0.16 eV, or 64% of r²SCAN+rVV10's value. RPBE, without dispersion, has the opposite sign to r²SCAN+rVV10.", "zero_point_term_to_add_eV": {"r²SCAN+rVV10": -0.07}}, {"quantity": "reaction energy before anything leaves", "definition": "The energy of the path's end less that of the reactants apart.", "eV": {"r²SCAN+rVV10": -0.48, "HSE06-D3(BJ)": -0.49, "rev-vdW-DF2": -0.33, "RPBE": 0.39, "ωB97M-V": -0.44}, "agreement": "The slab's 4 methods with dispersion agree on the sign, and span 0.16 eV, or 33% of r²SCAN+rVV10's value. RPBE, without dispersion, has the opposite sign to r²SCAN+rVV10.", "zero_point_term_to_add_eV": {"r²SCAN+rVV10": 0.04}}, {"quantity": "desorption energy of what leaves", "definition": "The energy of the products apart less that of the path's end. It includes the surface's relaxation afterwards, and no barrier to it was searched for.", "eV": {"r²SCAN+rVV10": 0.23, "HSE06-D3(BJ)": 0.17, "rev-vdW-DF2": 0.17, "RPBE": -0.26, "ωB97M-V": 0.16}, "agreement": "The slab's 4 methods with dispersion agree on the sign, and span 0.07 eV, or 30% of r²SCAN+rVV10's value. RPBE, without dispersion, has the opposite sign to r²SCAN+rVV10.", "zero_point_term_to_add_eV": {"r²SCAN+rVV10": -0.11}}], "rate_constants": {"about": "log₁₀ of rates in s⁻¹ over one saddle at one site, by harmonic transition-state theory. Each takes its method's energies, and r²SCAN+rVV10's quantum vibrations of the atoms that the zero-point terms cover, with those under 50 cm⁻¹ raised to that. The spread is that of the methods with dispersion. It isn't the whole error, since tunnelling, other paths, anharmonic motion and the other atoms' entropy are left out. None is given where a barrier is too low for the theory, or from a molecule that the method binds by under 3kT. They haven't been checked against measurements, and aren't rates of growth or etching.", "tables": [{"of": "From the gas over the saddle. It's for a free site and an ideal gas at 1 Torr, and holds while adsorbed molecules mostly desorb again. None is given where they would mostly fill the site.", "rates": [{"celsius": 100, "log10_per_second": {"r²SCAN+rVV10": -2.7, "HSE06-D3(BJ)": -4.3, "rev-vdW-DF2": -4.2, "RPBE": -17.7, "ωB97M-V": -4.8}, "spread_in_decades": 2.1}, {"celsius": 200, "log10_per_second": {"r²SCAN+rVV10": -2.2, "HSE06-D3(BJ)": -3.5, "rev-vdW-DF2": -3.4, "RPBE": -14.0, "ωB97M-V": -3.9}, "spread_in_decades": 1.7}, {"celsius": 300, "log10_per_second": {"r²SCAN+rVV10": -1.9, "HSE06-D3(BJ)": -2.9, "rev-vdW-DF2": -2.9, "RPBE": -11.6, "ωB97M-V": -3.3}, "spread_in_decades": 1.4}, {"celsius": 400, "log10_per_second": {"r²SCAN+rVV10": -1.6, "HSE06-D3(BJ)": -2.5, "rev-vdW-DF2": -2.5, "RPBE": -9.9, "ωB97M-V": -2.8}, "spread_in_decades": 1.2}]}, {"of": "From the adsorbed complex over the saddle. The molecule can desorb instead, so this doesn't rank gases by how readily they react.", "rates": [{"celsius": 100, "log10_per_second": {"r²SCAN+rVV10": 0.2, "HSE06-D3(BJ)": -1.6, "rev-vdW-DF2": -0.4, "RPBE": null, "ωB97M-V": -1.4}, "spread_in_decades": 1.8}, {"celsius": 200, "log10_per_second": {"r²SCAN+rVV10": 2.6, "HSE06-D3(BJ)": 1.2, "rev-vdW-DF2": 2.1, "RPBE": null, "ωB97M-V": 1.4}, "spread_in_decades": 1.4}, {"celsius": 300, "log10_per_second": {"r²SCAN+rVV10": 4.2, "HSE06-D3(BJ)": 3.1, "rev-vdW-DF2": 3.8, "RPBE": null, "ωB97M-V": 3.2}, "spread_in_decades": 1.1}, {"celsius": 400, "log10_per_second": {"r²SCAN+rVV10": 5.3, "HSE06-D3(BJ)": 4.3, "rev-vdW-DF2": 5.0, "RPBE": null, "ωB97M-V": 4.4}, "spread_in_decades": 1.0}]}, {"of": "Backwards from the path's end over the saddle. The molecule can desorb instead, so this doesn't rank gases by how readily they react.", "rates": [{"celsius": 100, "log10_per_second": {"r²SCAN+rVV10": 3.9, "HSE06-D3(BJ)": null, "rev-vdW-DF2": null, "RPBE": null, "ωB97M-V": null}}]}]}, "notes": ["A separate search over sites and conformers found no product of this equation alone that lies more than 0.05 eV below this path's."], "states": {"about": "All of these are r²SCAN+rVV10's, unless a key names another method. An atom's number is its place in the cell, and a bonded neighbour is any atom within about 1.3 times the sum of the covalent radii, which at a saddle can be a mere contact. Energies count from the surface before the step, with any arriving gas far away. An imaginary wavenumber is from DFT's curvature along a direction that the optimiser's model gave, so its size is a lower limit. Stiff vibrations are the harmonic ones above 1300 cm⁻¹, of the atoms around the reacting bonds alone. A slab's gap and edges are those of the whole thin slab at its k-points, surface states and underside included, so they aren't the material's own. Where a molecule has no bound empty level, its LUMO is a state of its box. The dipole is the whole cell's, and is positive where its positive end is on top.", "in_order": [{"state": "the surface before the step", "is": "a minimum", "lengths_Å": {"Sn144–O174": 2.02}, "stiff_vibrations_per_cm": [3737], "bonded_neighbours_Å": {"Sn144": "O174 2.02, O126 2.06, O138 2.07, O135 2.08, O151 2.09, O154 2.09", "O174": "H175 0.97, Sn144 2.02"}, "bader_charges_e": {"Sn144": 2.6, "O174": -1.24}, "gap_eV": {"r²SCAN+rVV10": 2.29, "HSE06-D3(BJ)": 3.39}, "band_edges_from_the_vacuum_eV": {"r²SCAN+rVV10": {"highest_filled": -7.49, "lowest_empty": -5.2}, "HSE06-D3(BJ)": {"highest_filled": -8.39, "lowest_empty": -5.0}}, "dipole_e_Å": -0.01}, {"state": "the arriving gas", "is": "a molecule of C₂H₄O₂", "lengths_Å": {"O184–H188": 0.97}, "bonded_neighbours_Å": {"O183": "C182 1.20", "O184": "H188 0.97, C182 1.36", "H188": "O184 0.97"}, "bader_charges_e": {"O183": -1.23, "O184": -1.15, "H188": 0.59}, "homo_lumo_gap_eV": {"r²SCAN+rVV10": 6.05, "HSE06-D3(BJ)": 7.23}}, {"state": "the adsorbed complex", "is": "a minimum off the path, the lowest that was found with the gas whole, which may lie at another site", "energy_eV": -0.75, "lengths_Å": {"O184–H188": 1.0, "H188–O174": 1.69, "O183–H180": 1.71}, "bonded_neighbours_Å": {"O174": "H175 0.98, Sn144 2.04", "H180": "O171 0.98", "O183": "C182 1.22", "O184": "H188 1.00, C182 1.32", "H188": "O184 1.00"}, "bader_charges_e": {"O174": -1.25, "H180": 0.64, "O183": -1.26, "O184": -1.22, "H188": 0.64, "sum over the atoms from the gas": -0.02}, "gap_eV": {"r²SCAN+rVV10": 1.7, "HSE06-D3(BJ)": 2.82}, "dipole_e_Å": 0.01}, {"state": "the path's start", "is": "a minimum", "energy_eV": -0.65, "lengths_Å": {"H188–O174": 1.6, "Sn144–O183": 4.36, "O184–H188": 1.01, "Sn144–O174": 2.04}}, {"state": "the saddle", "is": "a saddle", "energy_eV": 0.19, "lengths_Å": {"H188–O174": 1.16, "Sn144–O183": 2.42, "O184–H188": 1.25, "Sn144–O174": 2.3}, "angles_deg": {"O184–H188–O174": 167, "Sn144–O174–H188": 105, "O174–Sn144–O183": 64}, "imaginary_wavenumber_per_cm": 274, "bonded_neighbours_Å": {"Sn144": "O151 2.06, O138 2.07, O135 2.09, O154 2.09, O126 2.16, O174 2.30, O183 2.42", "O174": "H175 0.98, H188 1.16, Sn144 2.30", "O183": "C182 1.25, Sn144 2.42", "O184": "H188 1.25, C182 1.29", "H188": "O174 1.16, O184 1.25"}, "bader_charges_e": {"Sn144": 2.6, "O174": -1.25, "O183": -1.25, "O184": -1.25, "H188": 0.64}, "gap_eV": {"r²SCAN+rVV10": 1.84, "HSE06-D3(BJ)": 2.91}, "dipole_e_Å": 0.17}, {"state": "the path's end", "is": "a minimum", "energy_eV": -0.48, "lengths_Å": {"H188–O174": 0.97, "Sn144–O183": 2.07, "O184–H188": 1.92, "Sn144–O174": 4.06}, "bonded_neighbours_Å": {"Sn144": "O138 2.05, O135 2.06, O126 2.06, O183 2.07, O151 2.07, O154 2.08", "O174": "H175 0.97, H188 0.97", "O183": "C182 1.29, Sn144 2.07", "O184": "C182 1.24", "H188": "O174 0.97"}, "bader_charges_e": {"Sn144": 2.63, "O174": -1.2, "O183": -1.28, "O184": -1.27, "H188": 0.62}, "gap_eV": {"r²SCAN+rVV10": 1.79, "HSE06-D3(BJ)": 2.9}, "dipole_e_Å": -0.02}, {"state": "the surface after the step", "is": "a minimum", "lengths_Å": {"Sn144–O183": 2.06}, "stiff_vibrations_per_cm": [1348, 1392, 1460, 1477, 1633, 3054, 3120, 3158], "bonded_neighbours_Å": {"Sn144": "O135 2.05, O138 2.05, O126 2.06, O183 2.06, O151 2.08, O154 2.08", "O183": "C182 1.30, Sn144 2.06", "O184": "C182 1.24"}, "bader_charges_e": {"Sn144": 2.63, "O183": -1.28, "O184": -1.25}, "gap_eV": {"r²SCAN+rVV10": 2.16, "HSE06-D3(BJ)": 3.24}, "band_edges_from_the_vacuum_eV": {"r²SCAN+rVV10": {"highest_filled": -7.22, "lowest_empty": -5.06}, "HSE06-D3(BJ)": {"highest_filled": -8.11, "lowest_empty": -4.87}}, "dipole_e_Å": 0.08}, {"state": "the leaving gas", "is": "a molecule of H₂O", "lengths_Å": {"H188–O174": 0.96}, "stiff_vibrations_per_cm": [1642, 3810, 3914], "bonded_neighbours_Å": {"O174": "H175 0.96, H188 0.96", "H188": "O174 0.96"}, "bader_charges_e": {"O174": -1.14, "H188": 0.57}, "homo_lumo_gap_eV": {"r²SCAN+rVV10": 7.22, "HSE06-D3(BJ)": 7.97}}]}, "structures": {"about": "Positions in Å of the reacting groups and the atoms that hold them, with the vacuum along +z. The slab is periodic in its plane, so two bonded atoms may be printed a cell apart. The minima and saddles are r²SCAN+rVV10's.", "the path's start": "O126 5.99 8.19 16.45; O135 3.84 8.45 18.24; O138 6.46 10.28 18.33; Sn144 5.89 8.30 18.50; O151 5.35 6.30 18.63; O154 7.97 8.13 18.68; O174 5.51 8.68 20.47; H175 4.90 8.00 20.80; C181 8.80 6.54 23.02; C182 7.52 7.01 22.42; O183 6.50 6.38 22.36; O184 7.62 8.26 21.93; H185 9.63 6.68 22.32; H186 8.72 5.49 23.30; H187 9.03 7.13 23.91; H188 6.76 8.46 21.45", "the saddle": "O126 5.98 8.21 16.52; O135 3.87 8.46 18.33; O138 6.43 10.24 18.48; Sn144 5.91 8.25 18.69; O151 5.33 6.27 18.58; O154 8.00 8.14 18.66; O174 5.04 9.07 20.65; H175 4.43 8.34 20.90; C181 8.14 6.81 22.51; C182 7.18 7.62 21.70; O183 6.63 7.12 20.70; O184 6.97 8.84 22.05; H185 9.14 6.97 22.11; H186 7.90 5.75 22.43; H187 8.13 7.14 23.55; H188 5.94 9.08 21.38", "the path's end": "O126 5.98 8.21 16.47; O135 3.90 8.47 18.45; O138 6.44 10.23 18.47; Sn144 5.94 8.24 18.53; O151 5.33 6.25 18.51; O154 8.02 8.13 18.64; O174 3.96 9.53 21.83; H175 3.82 8.62 21.51; C181 7.05 6.96 22.48; C182 6.60 8.12 21.64; O183 5.98 7.79 20.55; O184 6.78 9.28 22.00; H185 8.05 6.68 22.14; H186 6.41 6.10 22.34; H187 7.11 7.26 23.53; H188 4.89 9.55 22.13"}, "run_times": ["search for the step's paths with the learned potential PET-MAD and D3(BJ) (188 atoms): 6,907 s on 16 vCPUs (AMD EPYC).", "first guesses at the step's saddles with the learned potential PET-MAD and D3(BJ) (188 atoms): 746 s on 16 vCPUs (AMD EPYC).", "searches for saddles and their ends with a learned potential, and not DFT, 3 runs (188 atoms): 24 to 184 s each on one shared H100.", "turning groups about their bonds, with no energies: 5 s on 4 vCPUs (AMD EPYC).", "relaxations with a learned potential, and not DFT, 2 runs (185 to 188 atoms): 48 to 77 s each on one shared H100.", "checks of the proposed structures with the learned potential PET-MAD and D3(BJ), 2 runs (188 atoms): 133 to 519 s each on 8 vCPUs (Intel Xeon).", "r²SCAN+rVV10 relaxation in our DFT code, with the learned potential PET-MAD choosing the steps, 10 runs (180 to 188 atoms): 51 to 406 s each on 16 vCPUs (AMD EPYC, Intel Xeon).", "r²SCAN+rVV10 single point in our DFT code, with a search for lower electronic states, 13 runs (180 to 188 atoms): 71 to 322 s each on 16 vCPUs (AMD EPYC, Intel Xeon, Intel Xeon 6975P-C).", "r²SCAN+rVV10 relaxation of a molecule in our DFT code, with the learned potential PET-MAD choosing the steps, 2 runs (3 to 8 atoms): 23 to 30 s each on 8 vCPUs (AMD EPYC, Intel Xeon).", "r²SCAN+rVV10 single point of a molecule in our DFT code, with a search for lower electronic states, 2 runs (3 to 8 atoms): 16 to 24 s each on 8 vCPUs (AMD EPYC).", "r²SCAN+rVV10 search for saddles and their ends in our DFT code, with the learned potential PET-MAD choosing the steps (188 atoms): 860 s on 16 vCPUs (AMD EPYC).", "search for the lowest product with the learned potential PET-MAD and D3(BJ) (188 atoms): 1,063 s on 16 vCPUs (AMD EPYC).", "rev-vdW-DF2 single point of a molecule in our DFT code, with a search for lower electronic states, 2 runs (3 to 8 atoms): 15 to 19 s each on 8 vCPUs (AMD EPYC).", "RPBE single point of a molecule in our DFT code, with a search for lower electronic states, 2 runs (3 to 8 atoms): 10 to 11 s each on 8 vCPUs (AMD EPYC).", "HSE06-D3(BJ) single point of a molecule in our DFT code, with a search for lower electronic states, 2 runs (3 to 8 atoms): 17 to 26 s each on 8 vCPUs (AMD EPYC).", "ωB97M-V single point of a molecule in our DFT code, with a search for lower electronic states, 2 runs (3 to 8 atoms): 60 to 116 s each on 8 vCPUs (AMD EPYC 9755, Intel Xeon).", "rev-vdW-DF2 single point in our DFT code, with a search for lower electronic states (180 atoms): 87 s on 16 vCPUs (AMD EPYC).", "RPBE single point in our DFT code, with a search for lower electronic states (180 atoms): 76 s on 16 vCPUs (AMD EPYC).", "HSE06-D3(BJ) single point in our DFT code, with a search for lower electronic states (180 atoms): 20 s on one H200.", "ωB97M-V single point in our DFT code, with a search for lower electronic states (180 atoms): 34 s on one H100.", "rev-vdW-DF2 single points on 4 structures in our DFT code, with a search for lower electronic states (188 atoms): 329 s on 16 vCPUs (AMD EPYC).", "RPBE single points on 4 structures in our DFT code, with a search for lower electronic states (188 atoms): 247 s on 16 vCPUs (AMD EPYC).", "HSE06-D3(BJ) single points on 4 structures in our DFT code, with a search for lower electronic states (188 atoms): 75 s on one H100.", "ωB97M-V single points on 4 structures in our DFT code, with a search for lower electronic states (188 atoms): 141 s on one H100.", "r²SCAN+rVV10 force constants by finite differences in our DFT code, 5 runs (180 to 188 atoms): 614 to 1,473 s each on 16 vCPUs (AMD EPYC).", "r²SCAN+rVV10 force constants by finite differences in our DFT code, 2 runs (3 to 8 atoms): 52 to 296 s each on 8 vCPUs (AMD EPYC 9755, Intel Xeon)."]}